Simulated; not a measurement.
{"material": "Lu2Ni2In", "structure_type": "space group Cmmm", "space_group": "Cmmm (65)", "method": "Plane-wave PAW DFT, on a perfect, fully ordered crystal. r²SCAN, PBEsol and RPBE each relaxed it at 0 K within its space group, and searched its primitive cell for a lower electronic or magnetic state. Each keeps its own lattice. The main method is r²SCAN, whose lattice and moments any further method takes, with no such search. Spin–orbit coupling is left out unless it's named. The linearised Boltzmann equation was solved with harmonic phonons and their couplings from density-functional perturbation theory. It leaves out thermal expansion, anharmonicity, defects, and scattering by other electrons or by spins. A mean resistivity is that of the mean conductivity. A mean free path is the Fermi surface's ρλ over the resistivity, unless it's weighted by the current.", "lab_check": "This method missed its lab check. At room temperature the main method differed from the measured phonon-limited resistivities of 10 compounds by a factor of 1.6 on average (7 too low). Studies of one compound can differ by 70%. It differed from 16 less certain values, most of which include defects' resistance, by a factor of 1.9 on average (15 too low).", "conventional_cell_by_method": {"r²SCAN": {"a_A": 3.82, "b_A": 13.9643, "c_A": 3.5704}, "PBEsol": {"a_A": 3.8088, "b_A": 13.8355, "c_A": 3.5339}, "RPBE": {"a_A": 3.9225, "b_A": 14.1923, "c_A": 3.6466}}, "primitive_cell_in_r²SCAN": {"vectors_A": [[1.91, -6.9822, 0.0], [1.91, 6.9822, 0.0], [0.0, 0.0, 3.5704]], "fractional_sites": [["Lu", 0.8608, 0.1392, 0.0], ["Lu", 0.1392, 0.8608, 0.0], ["Ni", 0.6987, 0.3013, 0.5], ["Ni", 0.3013, 0.6987, 0.5], ["In", 0.5, 0.5, 0.5]]}, "by_method": {"r²SCAN": {"resistivity_uohm_cm": {"295 K": {"along a": 10.2, "along b": 33.2, "along c": 12.3, "mean": 14.3}, "373 K": {"along a": 13.1, "along b": 42.7, "along c": 15.8, "mean": 18.4}, "673 K": {"along a": 24.4, "along b": 79.4, "along c": 29.4, "mean": 34.3}}, "at_295_K": {"mean_free_path_nm": {"along a": 9.48, "along b": 8.65, "along c": 9.22}, "current_weighted_mean_free_path_nm": {"along a": 10.2, "along b": 9.09, "along c": 9.96}}, "on_the_0_K_Fermi_surface": {"electron_phonon_coupling": 0.264, "transport_coupling": {"along a": 0.274, "along b": 0.25, "along c": 0.317}, "log_mean_phonon_meV": 12.4, "squared_plasma_energy_eV2": {"along a": 30.7, "along b": 8.66, "along c": 28.7}}}, "PBEsol": {"resistivity_uohm_cm": {"295 K": {"along a": 10.0, "along b": 31.8, "along c": 12.6, "mean": 14.3}, "373 K": {"along a": 12.9, "along b": 40.9, "along c": 16.2, "mean": 18.3}, "673 K": {"along a": 24.3, "along b": 75.6, "along c": 30.3, "mean": 34.3}}, "at_295_K": {"mean_free_path_nm": {"along a": 9.49, "along b": 8.58, "along c": 9.04}, "current_weighted_mean_free_path_nm": {"along a": 10.3, "along b": 9.06, "along c": 9.81}}, "on_the_0_K_Fermi_surface": {"electron_phonon_coupling": 0.255, "transport_coupling": {"along a": 0.259, "along b": 0.242, "along c": 0.299}, "log_mean_phonon_meV": 12.2, "squared_plasma_energy_eV2": {"along a": 29.6, "along b": 8.73, "along c": 26.7}}}, "RPBE": {"resistivity_uohm_cm": {"295 K": {"along a": 11.2, "along b": 31.8, "along c": 13.2, "mean": 15.3}, "373 K": {"along a": 14.4, "along b": 40.9, "along c": 17.0, "mean": 19.6}, "673 K": {"along a": 27.0, "along b": 75.9, "along c": 31.8, "mean": 36.8}}, "at_295_K": {"mean_free_path_nm": {"along a": 9.05, "along b": 8.46, "along c": 8.91}, "current_weighted_mean_free_path_nm": {"along a": 9.9, "along b": 8.98, "along c": 9.68}}, "on_the_0_K_Fermi_surface": {"electron_phonon_coupling": 0.259, "transport_coupling": {"along a": 0.261, "along b": 0.243, "along c": 0.294}, "log_mean_phonon_meV": 11.6, "squared_plasma_energy_eV2": {"along a": 26.8, "along b": 8.83, "along c": 25.2}}}, "r²SCAN with spin–orbit coupling": {"resistivity_uohm_cm": {"295 K": {"along a": 10.8, "along b": 35.4, "along c": 12.9, "mean": 15.1}, "373 K": {"along a": 13.8, "along b": 45.6, "along c": 16.6, "mean": 19.4}, "673 K": {"along a": 25.8, "along b": 84.8, "along c": 31.0, "mean": 36.2}}, "at_295_K": {"mean_free_path_nm": {"along a": 9.1, "along b": 8.37, "along c": 8.87}, "current_weighted_mean_free_path_nm": {"along a": 9.86, "along b": 8.8, "along c": 9.6}}, "on_the_0_K_Fermi_surface": {"electron_phonon_coupling": 0.269, "transport_coupling": {"along a": 0.278, "along b": 0.254, "along c": 0.319}, "log_mean_phonon_meV": 12.4, "squared_plasma_energy_eV2": {"along a": 29.5, "along b": 8.24, "along c": 27.6}}}}, "mean_resistivity_at_295_K": {"range_across_methods_as_percent_of_their_mean": 7.0, "over_copper's_in_the_same_functional": {"r²SCAN": 8.63, "PBEsol": 8.79, "RPBE": 8.19, "r²SCAN with spin–orbit coupling": 9.11}}, "convergence_in_r²SCAN_at_295_K": {"meshes": {"electrons": [16, 16, 16], "phonons": [4, 4, 4], "scattering": [16, 16, 16]}, "compared_with": "only a scattering mesh of half the divisions", "largest_change_of_the_resistivity_along_an_axis_percent": -0.6}, "run_times": ["r²SCAN relaxation of the crystal, with a search for lower electronic states, in the DFT code (5 atoms): 165 s on 32 vCPUs (Intel Xeon).", "PBEsol relaxation of the crystal, with a search for lower electronic states, in the DFT code (5 atoms): 122 s on 32 vCPUs (AMD EPYC).", "RPBE relaxation of the crystal, with a search for lower electronic states, in the DFT code (5 atoms): 124 s on 32 vCPUs (AMD EPYC 9755).", "r²SCAN phonons and phonon-limited resistivity, in the DFT code, 2 runs (5 atoms): 2,295 to 4,790 s each on 32 vCPUs (AMD EPYC, AMD EPYC 9755).", "PBEsol phonons and phonon-limited resistivity, in the DFT code, 2 runs (5 atoms): 108 to 145 s each on one H100.", "RPBE phonons and phonon-limited resistivity, in the DFT code (5 atoms): 134 s on one H100.", "r²SCAN with spin–orbit coupling phonons and phonon-limited resistivity, in the DFT code (5 atoms): 39,143 s on 32 vCPUs (AMD EPYC).", "RPBE phonons and phonon-limited resistivity, in the DFT code (5 atoms): 2,087 s on 32 vCPUs (Intel Xeon).", "r²SCAN with spin–orbit coupling phonons and phonon-limited resistivity, in the DFT code (5 atoms): 952 s on one H100."]}